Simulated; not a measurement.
{"property": "formation energy and charge levels of a defect in a 2D semiconductor or insulator", "host": "monolayer WSi₂N₄ (MoSi₂N₄ type (α₁))", "formula": "WSi2N4", "defect": "an adatom of Si", "symbol": "Si_ad", "series": ["Adatoms on monolayer WSi₂N₄, with what is put in changing", "Monolayers with Si as an adatom, with the host changing"], "method": "Plane-wave PAW DFT in our DFT code, on a free-standing monolayer that repeats only in its plane, with no symmetry and no vibrations. r²SCAN+rVV10 made 95 rough relaxations in a cell of 112 sites at one k-point, from different sites, remade bonds, random moves and net spins, and from the lowest neutral shapes among 120 relaxations in the learned potential PET-MAD and in another. r²SCAN+rVV10 relaxed the lowest few at each charge in the main cell of 252 sites at Γ, and HSE06, which has no dispersion here, relaxed the lowest few of those, and each charge's shape at the next. r²SCAN+rVV10 also tried HSE06's lowest. rev-vdW-DF2 relaxed only r²SCAN+rVV10's lowest, or failing that HSE06's. Each of these three functionals has its own lattice, which is held. Forces were brought under 0.025 eV/Å. The charges from −2 to +2 were tried. The screened hybrid is a single point on HSE06's structure. It is r²SCAN with a share of exact exchange that follows the sheet's calculated screening, from 11% at short range to 100% at long range. Spin–orbit coupling is only in the values that name it, which are single points with any moment along the normal. Each listed charge's lowest state in the main cell was tested by our DFT code's search for lower electronic states. A charged cell is corrected to a lone defect by our own form of the dielectric-slab correction (after Komsa and others, Phys. Rev. X 4, 031044), with r²SCAN+rVV10's static polarisabilities and the far atoms' potentials.", "lab_check_and_known_error": "This kind missed its lab check for levels, sites and ionisation energies, and passed it for the type of doping. The levels were measured by tunnelling in Mo and W dichalcogenides on substrates, while these sheets are free, and are themselves uncertain by 0.1 to 0.35 eV. With spin–orbit shifts added, HSE06's one-electron levels missed 21 measured depths by 0.30 eV on average (14% of the gap, against a mark of 10%), mostly by being shallower, and ordered 87% of clearly different pairs rightly. Its charge transition levels missed 12 by 0.29 eV (15%), the screened hybrid's by 0.27 (14%), and both ordered only 55% rightly. HSE06 had the measured type of doping in 24 of 26 cases, and the site, shape or spin in 10 of 14, some of them measured on thicker crystals, and two hosts' ionisation energies missed by 3% on average. Before doubtful measurements were set aside those were 25 of 29, 10 of 15 and, for three hosts, 6%. No formation energy was checked against a measurement. In r²SCAN+rVV10, and mostly in Mo and W dichalcogenides, a cell about twice as large moved formation energies and levels by 0.02 eV on average (under 1% of the mean energy or gap), though a shallow carrier's can move by 0.2. In that functional VASP repeated 49 formation energies to 0.02 eV on average (0.7% of their mean size), and 99 levels to under 0.01 eV (0.3% of the gap). In 59 cases from across this kind, a search with three times the starts found an HSE06 state that was over 0.1 eV lower (4% of a typical gap) at 10 of 195 charges, by up to 0.85 eV, though at none in a Mo or W dichalcogenide.", "definitions": "A defect counts as named while its guests stay near their sites and no other atom leaves its own by most of a bond. Other defects of the same atoms, such as swaps, weren't searched in full. Charge transition levels are thermodynamic, between the lowest shapes and spins found at each charge, and include the weakly screened energy of charging a sheet in vacuum. Of the band gaps, only the screened hybrid's and G₀W₀'s have that energy too, so a level just beyond another method's edge (a negative depth) can be inside a free sheet's gap. The screened hybrid's depths can be a few tenths of an eV too large, as its gap is mostly wider than G₀W₀'s and lacks spin–orbit coupling. A substrate or a dielectric would narrow the gap, and make donors and acceptors shallower. A carrier spreads over the cell if its mean weight on the outer half of the atoms is over 60% of that on all. A charge that is only such a carrier isn't counted, and a method that doesn't hold a charge has no value for its levels. A defect that is positive at mid-gap acts as a donor, and one that is negative as an acceptor, while a neutral one may still be a deep trap. There two charges are given where a level lies within 0.1 eV, and a neutral defect's spread carrier counts as given up. The screening length is 2π times the in-plane polarisability. One-electron levels are Kohn–Sham eigenvalues above that method's valence band, aligned by the far atoms with no charge correction. They're among the ten bands on either side of the last filled one, less those that spread over the cell. Without spin or spin–orbit coupling each holds two electrons. HSE06's solid reservoirs have r²SCAN+rVV10's cells, which are scaled to its own minimum unless they hold layers, chains or molecules. In a limit that is rich in one of the host's elements, the monolayer sets the other's, and no further compound is considered. A method in which the monolayer is unstable against its elements has no such limits. Heights count from the bent sheet, and nearest atoms are in Å from the defect's middle, with z along the normal. Moments are Hirshfeld's. A small v is a vacancy.", "notes": ["In HSE06 the level to the charge +2 lies well inside the valence band, and isn't listed.", "In HSE06 the level to the charge -2 lies well inside the conduction band, and isn't listed."], "host_values": {"lattice_constants_Å": {"HSE06": [2.889], "r²SCAN+rVV10": [2.892], "rev-vdW-DF2": [2.907]}, "bonds_in_HSE06_Å": {"Si–N": [1.73, 1.74], "W–N": [2.08]}, "band_gap_eV": {"HSE06": 2.64, "screened hybrid": 3.26, "r²SCAN+rVV10": 2.24, "rev-vdW-DF2": 2.08, "r²SCAN+rVV10 with spin–orbit coupling": 2.23, "G₀W₀ from r²SCAN, on HSE06's structure": 3.07}, "valence_band_from_the_vacuum_eV": {"HSE06": -5.48, "screened hybrid": -5.79, "r²SCAN+rVV10": -5.22, "rev-vdW-DF2": -5.35, "r²SCAN+rVV10 with spin–orbit coupling": -5.22}, "static_screening_length_in_r²SCAN+rVV10_Å": 46.8, "formation_energy_eV_per_formula_unit": {"HSE06": -7.08, "r²SCAN+rVV10": -7.95, "rev-vdW-DF2": -7.24}}, "formation_energy_when_neutral_eV": {"from diamond-structure Si": {"HSE06": 4.07, "r²SCAN+rVV10": 4.01, "rev-vdW-DF2": 3.83}}, "energy_released_as_the_free_neutral_atom_joins_the_sheet_eV": {"HSE06": 0.51, "r²SCAN+rVV10": 0.8, "rev-vdW-DF2": 0.8}, "charge_with_the_Fermi_level_at_mid_gap": {"HSE06": "0", "screened hybrid": "0", "r²SCAN+rVV10": "0", "rev-vdW-DF2": "0"}, "charges_stable_within_the_gap": {"HSE06": [1, 0, -1], "screened hybrid": [1, 0, -1]}, "charge_transition_levels": [{"transition": "(+1/0)", "from_the_vacuum_eV": {"HSE06": -5.04, "screened hybrid": -5.1, "r²SCAN+rVV10": -5.11, "rev-vdW-DF2": -5.16, "r²SCAN+rVV10 with spin–orbit coupling": -5.11}, "above_the_valence_band_eV": {"HSE06": 0.44, "screened hybrid": 0.69, "r²SCAN+rVV10": 0.11, "rev-vdW-DF2": 0.19, "r²SCAN+rVV10 with spin–orbit coupling": 0.1}, "below_the_conduction_band_eV": {"HSE06": 2.19, "screened hybrid": 2.57, "r²SCAN+rVV10": 2.14, "rev-vdW-DF2": 1.89, "r²SCAN+rVV10 with spin–orbit coupling": 2.12}}, {"transition": "(0/-1)", "from_the_vacuum_eV": {"HSE06": -3.31, "screened hybrid": -3.29, "r²SCAN+rVV10": -3.36, "rev-vdW-DF2": -3.67, "r²SCAN+rVV10 with spin–orbit coupling": -3.36}, "above_the_valence_band_eV": {"HSE06": 2.17, "screened hybrid": 2.5, "r²SCAN+rVV10": 1.86, "rev-vdW-DF2": 1.68, "r²SCAN+rVV10 with spin–orbit coupling": 1.86}, "below_the_conduction_band_eV": {"HSE06": 0.46, "screened hybrid": 0.76, "r²SCAN+rVV10": 0.38, "rev-vdW-DF2": 0.4, "r²SCAN+rVV10 with spin–orbit coupling": 0.37}}], "agreement_of_the_methods": "HSE06, r²SCAN+rVV10 and rev-vdW-DF2 agree on the sign of the formation energy from the elements, and span 0.24 eV, or 6% of the largest. HSE06, screened hybrid, r²SCAN+rVV10 and rev-vdW-DF2 agree on its charge at mid-gap. From the vacuum, the 4 functionals' (+1/0) levels span 0.12 eV, or 5% of HSE06's gap. From the vacuum, the 4 functionals' (0/-1) levels span 0.38 eV, or 14% of HSE06's gap.", "states": [{"charge": 1, "method": "HSE06", "net_spin_μB": 1, "structure": "One Si lies 2.00 Å beyond the sheet's outer plane of atoms, in line with a site of N along the normal, with 1 N at 1.93 Å.", "largest_moments_μB": ["Si 0.79"], "Bader_charges_e": ["Si +0.89"], "one_electron_levels_in_the_gap_eV": {"HSE06": ["0.90: up, empty, 83% on Si, 16% on N", "1.19: down, empty, 83% on Si, 16% on N", "2.03: down, empty, 79% on Si, 20% on N"], "r²SCAN+rVV10 with spin–orbit coupling": ["0.31: empty", "0.50: empty", "1.63: empty"]}, "charge_correction_eV": 1.26, "nearest_atoms": ["Si 0.00 0.00 5.47", "N 0.00 -0.25 3.55", "Si -1.50 0.60 2.93", "Si 1.50 0.60 2.93", "Si 0.00 -1.98 2.94"]}, {"charge": 0, "method": "HSE06", "net_spin_μB": 2, "structure": "One Si lies 2.20 Å beyond the sheet's outer plane of atoms, in line with a site of N along the normal, with 1 N at 2.17 Å.", "largest_moments_μB": ["Si 1.58", "N 0.07", "Si 0.06", "Si 0.06", "Si 0.06"], "Bader_charges_e": ["Si +0.09"], "one_electron_levels_in_the_gap_eV": {"HSE06": ["1.07 (×2): up, filled, 85% on Si, 14% on N"], "r²SCAN+rVV10 with spin–orbit coupling": ["1.08 (×2): filled"]}, "nearest_atoms": ["Si 0.00 0.00 5.68", "N 0.00 0.00 3.51", "Si 1.47 0.85 2.98", "Si -1.47 0.85 2.98", "Si 0.00 -1.70 2.98"], "next_states_found": [{"higher_by_eV": {"HSE06": 0.77}, "net_spin_μB": 0, "structure": "One Si lies 1.89 Å beyond the sheet's outer plane of atoms, with 1 N at 2.00 Å and 1 Si at 2.44 Å."}]}, {"charge": -1, "method": "HSE06", "net_spin_μB": 1, "structure": "One Si lies 1.10 Å outwards from a site of Si, with 3 N at 1.76 (×2) and 1.85 Å and 1 Si at 2.28 Å. From it, that site's other neighbours are 1 N at 2.90 Å. One Si lies 2.30 Å beyond the sheet's outer plane of atoms, in line with a site of N along the normal, with 1 Si at 2.28 Å.", "largest_moments_μB": ["Si 0.75", "Si 0.09"], "Bader_charges_e": ["Si +1.94", "Si +0.43"], "one_electron_levels_in_the_gap_eV": {"HSE06": ["0.26: up, filled, 51% on W, 42% on N, 7% on Si", "0.38: up, filled, 85% on Si, 14% on N", "0.26: down, filled, 51% on W, 42% on N, 7% on Si"], "r²SCAN+rVV10 with spin–orbit coupling": ["0.27 (×2): filled", "0.40: filled"]}, "charge_correction_eV": 1.2, "nearest_atoms": ["Si 0.00 -0.52 4.08", "Si 0.00 1.00 5.78", "N -1.47 -1.35 3.56", "N 1.47 -1.35 3.56", "N 0.00 -0.48 1.18", "N 0.00 1.27 3.59", "Si 2.85 -0.49 2.98", "Si -2.85 -0.49 2.98", "Si -1.43 -2.97 2.97", "Si 1.43 -2.97 2.97", "Si 1.45 2.03 2.97", "Si -1.45 2.03 2.97"]}], "lowest_neutral_shapes_of_the_search": [{"method": "r²SCAN+rVV10, roughly, in the small cell", "above_the_lowest_eV": 0.0, "net_spin_μB": 2, "structure": "One Si lies 2.19 Å beyond the sheet's outer plane of atoms, in line with a site of N along the normal, with 1 N at 2.16 Å."}, {"method": "r²SCAN+rVV10, roughly, in the small cell", "above_the_lowest_eV": 0.86, "net_spin_μB": 0, "structure": "One Si lies 1.90 Å beyond the sheet's outer plane of atoms, with 1 N at 1.99 Å and 1 Si at 2.44 Å."}, {"method": "r²SCAN+rVV10, roughly, in the small cell", "above_the_lowest_eV": 1.71, "net_spin_μB": 0, "structure": "One N lies 0.61 Å outwards and 0.73 Å sideways from a site of N, with 3 Si at 1.76 Å. From it, that site's other neighbours are 1 Si at 2.73 Å. One Si lies 1.65 Å beyond the sheet's outer plane of atoms, bridging two atoms, with 2 N at 1.76 and 1.83 Å. Of the host's atoms, these have drawn together: Si–Si from 2.89 to 2.29 Å. Of the host's atoms, these have drawn apart: N–Si from 1.74 to 2.50 Å."}], "run_times": ["r²SCAN+rVV10 single point in our DFT code (112 atoms): 21 s on 4 vCPUs (AMD EPYC).", "r²SCAN+rVV10 rough relaxations of the search, up to eight in turn, in our DFT code, 18 runs (113 atoms): 293 to 9,867 s each on 4 vCPUs (AMD EPYC, AMD EPYC 9755, Intel Xeon).", "relaxations with a learned potential, and not DFT (113 atoms): 14 s on one shared H100.", "relaxations with the learned potential PET-MAD, and not DFT (113 atoms): 294 s on 16 vCPUs (AMD EPYC).", "r²SCAN+rVV10 single point in our DFT code, 7 runs (252 to 253 atoms): 49 to 142 s each on 16 vCPUs (AMD EPYC, Intel Xeon).", "r²SCAN+rVV10 relaxation in our DFT code, 5 runs (253 atoms): 110 to 567 s each on 16 vCPUs (AMD EPYC, AMD EPYC 9755, Intel Xeon).", "HSE06 single point in our DFT code (252 atoms): 15 s on one H200.", "HSE06 relaxation in our DFT code, 13 runs (253 atoms): 24 to 97 s each on one H100.", "HSE06 search for a lower electronic state in our DFT code, 5 runs (253 atoms): 51 to 85 s each on one H100.", "r²SCAN+rVV10 search for a lower electronic state in our DFT code, 5 runs (253 atoms): 200 to 662 s each on 16 vCPUs (AMD EPYC, Intel Xeon).", "screened hybrid single point in our DFT code (252 atoms): 31 s on one H200.", "screened hybrid single point with a search for a lower electronic state in our DFT code, 5 runs (253 atoms): 65 to 217 s each on one H100.", "rev-vdW-DF2 single point in our DFT code (252 atoms): 57 s on 16 vCPUs (AMD EPYC).", "rev-vdW-DF2 relaxation with a search for a lower electronic state in our DFT code, 5 runs (253 atoms): 160 to 556 s each on 16 vCPUs (AMD EPYC, Intel Xeon).", "r²SCAN+rVV10 spin–orbit single point in our DFT code (252 atoms): 18 s on one H200.", "r²SCAN+rVV10 spin–orbit single point with a search for a lower electronic state in our DFT code, 5 runs (253 atoms): 30 to 75 s each on one H100."]}